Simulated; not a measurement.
{"formula": "Hf2NiAl8", "space_group": "P4/mmm", "property": "orbital make-up of the electronic states", "method": {"name": "r²SCAN, with Löwdin's projections of the states", "program": "our DFT code", "known_error": "In our tests on 61 crystals, our DFT code and VASP agreed within 0.05 eV on a centre and 1 point on a share nine times in ten, but another choice of orbitals often changes a share by 10 to 60% of itself, and typically moves a centre by 0.1 eV, or by 0.3 for an early metal's d and 0.7 for a metal's p."}, "notes": ["Our DFT code projects the states on free atoms' orbitals, made orthogonal by Löwdin's method, and our own script averages over energy, so counts and shares are approximate.", "A shell's centre is the mean energy of the middle 80% of its filled states, over all its element's atoms, and its marks are the means around their 10% and 90% points. Its count includes its share of the bonds, so a formally empty shell has one too.", "Energies are from the Fermi level, and states are counted down to −12 eV, or −17 for Hf 5d and Al 3p. A shell may have gaps between its marks, so its centre is a mean and needn't be a level. Weight in a distant band can pull a mark far out, and the centre too.", "Densities of states are of both spins, and are converged to about 5%, except beside narrow peaks and in dips. Those at the Fermi level are averaged over about 0.1 eV, so beside a steep edge they take in its tail.", "The rest of the states lies in shells that aren't named, such as most elements' outer s, or in no orbital, as between the atoms. Most metals' empty p shells aren't projected on, so their neighbours' counts and shares take in part of that weight.", "These states are calculated without spin–orbit coupling, which would split Hf 5d."], "values": {"filled_shells": {"Hf 5d": {"electrons_per_atom": 3.5, "centre_eV": -2.98, "lower_mark_eV": -6.3, "upper_mark_eV": -0.7}, "Ni 3d": {"electrons_per_atom": 8.9, "centre_eV": -3.1, "lower_mark_eV": -4.3, "upper_mark_eV": -1.8}, "Al 3p": {"electrons_per_atom": 2.2, "centre_eV": -4.2, "lower_mark_eV": -8.3, "upper_mark_eV": -1.3}}, "states_at_the_fermi_level_per_eV_per_atom": 0.37, "mean_states_per_eV_per_atom_in_ranges_from_the_fermi_level": {"−1.5 to 0 eV": 0.28, "−0.3 to 0 eV": 0.3, "0 to 0.3 eV": 0.39, "0 to 1.5 eV": 0.49}, "shares_at_the_fermi_level_percent": {"Al 3p": 39, "Hf 5d": 32, "Ni 3d": 7, "the rest": 21}, "states_at_the_fermi_level_per_eV_per_atom_of_its_element": {"Hf 5d": 0.67, "Ni 3d": 0.29, "Al 3p": 0.2}}, "structure": {"cell": {"a": 4.08, "c": 10.712}, "sites": [["Hf", "2g", 0, 0, 0.3144], ["Ni", "1a", 0, 0, 0], ["Al", "2e", 0, 0.5, 0.5], ["Al", "2h", 0.5, 0.5, 0.3075], ["Al", "4i", 0, 0.5, 0.1231]], "relaxed_in": "r²SCAN", "starting_structure": "a calculated one from the Alexandria database"}, "ground_state": {"method": "r²SCAN", "program": "our DFT code", "energy_above_hull_meV_per_atom": 26, "magnetic_order": "none"}, "notes_on_the_results": {"notes": ["Within 1.5 eV of the Fermi level the density of states, per eV and atom and averaged over about 0.1 eV, is highest (0.60) at +1.30 eV. Within 1.5 eV of the Fermi level it is lowest (0.26) at −1.25 eV."]}, "run_times": {"this_property": ["Our DFT code, r²SCAN single point with density of states (11 atoms, 324 k-points, 1,536-point k-mesh for the density of states): 9 s on 16 vCPUs (AMD EPYC)."]}}